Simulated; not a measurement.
{"formula": "La3Cu3Sb4", "space_group": "I-43d", "property": "electronic permittivity and Born charges", "method": {"name": "HSE06 perturbation theory, with the ions held, on the structure from r²SCAN", "program": "dft", "known_error": "In our tests of HSE06 on 19 crystals without moments, the electronic permittivity was typically 2% from the measured one, and at worst 35% too low."}, "notes": ["The structure's stability wasn't tested in HSE06.", "The values leave out spin–orbit coupling."], "caution": "Some of these results are doubtful; see the notes after them.", "values": {"electronic_permittivity": null, "refractive_index": null, "principal_refractive_indices": null, "birefringence": null, "reflectance_below_the_gap": null, "electronic_polarisability_Å3_per_formula_unit": null, "electronic_permittivity_tensor": null, "born_charges_e": null}, "structure": {"cell": {"a": 9.888}, "sites": [["La", "12a", 0.375, 0, 0.25], ["Cu", "12b", 0.875, 0, 0.25], ["Sb", "16c", 0.0779, 0.0779, 0.0779]], "relaxed_in": "r²SCAN", "starting_structure": "a calculated one from the Materials Project"}, "ground_state": {"method": "r²SCAN", "program": "dft", "energy_above_hull_meV_per_atom": 0, "magnetic_order": "none"}, "notes_on_the_results": {"notes": ["The numbers that follow are only as calculated, and are too unsure to count as results. The response to a field didn't converge with the k-points of our usual mesh, and no finer one was run.", "Electronic permittivity ε∞, with the ions held: 18.27. Well below the gap and above the vibrations, the mean gives a refractive index of 4.274.", "Born charges in e, as means over directions: La +3.34 (principal values +3.06, +3.06 and +3.89), Cu −0.08 (principal values −0.30, −0.30 and +0.36), Sb −2.44.", "Where the gap without exact exchange is narrow or closed, as it is here, HSE06's electronic permittivity can be far off.", "The remaining notes are on the crystal's structure and ground state.", "The ground state's band edges weren't searched for again with spin–orbit coupling, so its gap with that may be too wide.", "In r²SCAN, a gap as narrow as this crystal's is often half the real one, or less."]}, "run_times": {"this_property": ["HSE06 single point (20 atoms, 3×3×3 k-mesh): 63 s on 16 vCPUs (AMD EPYC).", "HSE06 DFPT permittivity and Born charges with their ground state (20 atoms, 3×3×3 k-mesh): 8.6 min on 32 vCPUs (AMD EPYC).", "Together these used 4.8 vCPU-hours."]}}